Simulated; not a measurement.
{"formula": "NiPd8Pt2", "space_group": "C2/m", "property": "electric field gradients and quadrupole couplings", "method": {"name": "r²SCAN", "program": "our DFT code", "known_error": "These runs use our DFT code's usual PAW data, as the ground state did."}, "notes": ["The gradients are for atoms at rest. Vzz is the tensor's principal value of largest size. A coupling is the size of eQVzz/h, for the isotope's tabulated quadrupole moment Q (Stone, IAEA, INDC(NDS)-0833, 2021). A site's number counts its element's sites in the structure's order.", "Spin–orbit coupling is left out, which can move the gradients at and beside Pt. In our tests it moved some heavy elements' by next to nothing, and Bi's in Bi₂Se₃ by over half.", "We haven't compared a gradient at Pt with measurement, so the known error doesn't cover it.", "The gradients are those of the magnetic state, whose order, uneven filling of the orbitals or slight distortion can give a site a gradient or an asymmetry that the structure's symmetry forbids. Where it makes a site's atoms differ, the largest is given. An NQR line leaves out the hyperfine field of that order, which would split it.", "The remaining notes are on the crystal's structure and ground state.", "r²SCAN can give a metal moments that are too large, or that the real one lacks, and can choose the wrong order."], "caution": "Some of these results are doubtful; see the notes after them.", "values": {"sites": {"Ni": {"Vzz_1e21_V_per_m2": 2.23, "asymmetry": 0.12, "isotope": "61Ni", "quadrupole_coupling_size_MHz": 8.75, "highest_NQR_line_MHz": 4.39}, "Pd1": {"Vzz_1e21_V_per_m2": -0.91, "asymmetry": 0.77, "isotope": "105Pd", "quadrupole_coupling_size_MHz": 14.5, "highest_NQR_line_MHz": 3.98}, "Pd2": {"Vzz_1e21_V_per_m2": -0.9, "asymmetry": 0.27, "isotope": "105Pd", "quadrupole_coupling_size_MHz": 14.4, "highest_NQR_line_MHz": 4.27}, "Pd3": {"Vzz_1e21_V_per_m2": 0.55, "asymmetry": 0.85, "isotope": "105Pd", "quadrupole_coupling_size_MHz": 8.7, "highest_NQR_line_MHz": 2.36}, "Pd4": {"Vzz_1e21_V_per_m2": 0.75, "asymmetry": 0.26, "isotope": "105Pd", "quadrupole_coupling_size_MHz": 12.0, "highest_NQR_line_MHz": 3.55}, "Pt": {"Vzz_1e21_V_per_m2": -2.98, "asymmetry": 0.24, "Vzz_axis": "at 87° to its shortest bond (to Pt)"}}}, "structure": {"cell": {"a": 14.063, "b": 3.897, "c": 6.111, "beta": 104.84}, "sites": [["Ni", "2a", 0, 0, 0], ["Pd", "4i", 0.0887, 0, 0.4432], ["Pd", "4i", 0.18, 0, 0.9081], ["Pd", "4i", 0.3658, 0, 0.823], ["Pd", "4i", 0.4561, 0, 0.268], ["Pt", "4i", 0.2748, 0, 0.3666]], "relaxed_in": "r²SCAN", "starting_structure": "a calculated one from the Alexandria database"}, "ground_state": {"method": "r²SCAN", "program": "our DFT code", "energy_above_hull_meV_per_atom": 28, "magnetic_order": "ferromagnetic"}, "notes_on_the_results": {"notes": ["The gradient at Pd1, Pd2, Pd3, Pd4 and Pt is what is left of large parts that cancel. In our repeats of gradients over 0.3 × 10²¹ V/m² that passed our other checks, our DFT code's and VASP's sizes differed by over a quarter at 3 of 36 sites of Pd.", "The gradient at Ni is less sure than the known error says. In our repeats of gradients over 0.3 × 10²¹ V/m² that passed our other checks, our DFT code's and VASP's sizes differed by over a quarter at 17 of 48 sites of Ni, against 4% of the sites of most other elements.", "At Ni, Pd1, Pd2, Pd3 and Pd4, a coarser mesh of k-points may change the gradient by up to a quarter, or by 0.04 × 10²¹ V/m² where it is small.", "Where the asymmetry is near 1, Vzz's sign and axis say little."]}, "run_times": {"this_property": ["Our DFT code, r²SCAN single point with electric field gradients, 3 runs (11 atoms, 1,280 k-points, spin-polarised): 3.4 to 6.5 min each on 16 vCPUs (Intel Xeon), summing to 16 min.", "Our DFT code, r²SCAN single point with electric field gradients on a coarser k-mesh as a check, 3 runs (11 atoms, 600 k-points, spin-polarised): 63 s to 3.2 min each on 16 vCPUs (Intel Xeon), summing to 6.2 min.", "Together these used 5.9 vCPU-hours."]}}